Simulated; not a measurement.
{"formula": "La4Pd3Si", "space_group": "Pmm2", "property": "plasma frequency and Fermi velocity", "method": {"name": "r²SCAN", "program": "The DFT code and BoltzTraP2 26.3.1", "known_error": "In our tests on 28 metals, its plasma frequencies missed the measured ones by 13% in the median and were mostly too high, most of all in the magnets Fe and FeSn, at 1.7 and 2.6 times the measured."}, "notes": ["BoltzTraP2 interpolated the bands from 180 irreducible k-points. The sums over the Fermi surface are at 300 K, without spin–orbit coupling. The plasma frequency is Drude's, unscreened. All electrons are taken to have one mean free path λ, which isn't calculated. Correlations that make electrons heavier are left out."], "structure": {"cell": {"a": 4.15, "b": 4.435, "c": 11.3}, "sites": [["La", "1a", 0, 0, 0], ["La", "1b", 0, 0.5, 0.2733], ["La", "1c", 0.5, 0, 0.5038], ["La", "1d", 0.5, 0.5, 0.7733], ["Pd", "1a", 0, 0, 0.7231], ["Pd", "1b", 0, 0.5, 0.5512], ["Pd", "1c", 0.5, 0, 0.2114], ["Si", "1d", 0.5, 0.5, 0.0626]], "relaxed_in": "r²SCAN", "starting_structure": "a calculated one from the Alexandria database"}, "values": {"plasma_frequency_eV": 2.92, "rms_fermi_velocity_1e5_m_per_s": 3.5, "resistivity_times_mean_free_path_1e-16_ohm_m2": 21.7, "lowest_plasma_frequency_eV": 1.46, "highest_plasma_frequency_eV": 3.84, "resistivity_times_mean_free_path_along_best_axis_1e-16_ohm_m2": 13.8, "resistivity_times_mean_free_path_along_worst_axis_1e-16_ohm_m2": 69.6}, "ground_state": {"method": "r²SCAN", "program": "dft", "energy_above_hull_meV_per_atom": 24, "magnetic_order": "none"}, "notes_on_the_results": {"notes": ["The plasma frequency is 3.84 eV along b, 2.96 along a and 1.46 along c, with a root mean square of 2.92. On their own k-mesh, these sums have 0.69 states per eV and atom at the Fermi level.", "The resistivity times λ is 13.8 × 10⁻¹⁶ Ω m² along b, 19.4 along a and 69.6 along c, with a harmonic mean of 21.7."]}, "run_times": {"this_property": ["r²SCAN single point with band energies (8 atoms, 240 k-points, bands at 72 k-points): 41 s on 4 vCPUs (AMD EPYC).", "r²SCAN single point with band energies, 2 runs (8 atoms, 240 k-points): 19 s (bands at 180 k-points) and 32 s (bands at 320 k-points) on 16 vCPUs (AMD EPYC).", "BoltzTraP2, band interpolation and Boltzmann transport, 2 runs (8 atoms, 7 bands): 3 s (72 irreducible k-points) and 4 s (180 irreducible k-points) on 4 vCPUs (AMD EPYC).", "Together these used 17 vCPU-minutes."]}}